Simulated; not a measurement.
{"formula": "Ge7Si9", "space_group": "Pm", "property": "electric field gradients and quadrupole couplings", "method": {"name": "r²SCAN", "program": "dft", "known_error": "In our tests on 74 crystals, 83 quadrupole couplings of various elements lay typically 10% from the measured ones, and within 25% four times in five, though small ones can be far off."}, "notes": ["The gradients are for atoms at rest. Vzz is the tensor's principal value of largest size. A coupling is the size of eQVzz/h, for the isotope's tabulated quadrupole moment Q (Stone, IAEA, INDC(NDS)-0833, 2021). A site's number counts its element's sites in the structure's order."], "caution": "Some of these results are doubtful; see the notes after them.", "structure": {"cell": {"a": 5.534, "b": 3.914, "c": 31.312, "beta": 89.98}, "sites": [["Ge", "1a", 0, 0, 0], ["Ge", "1a", -0.0007, 0, 0.2492], ["Ge", "1a", -0.0011, 0, 0.5006], ["Ge", "1a", -0.0005, 0, 0.7494], ["Ge", "1a", 0.7393, 0, 0.3125], ["Ge", "1a", 0.7395, 0, 0.5642], ["Ge", "1a", 0.751, 0, 0.0647], ["Ge", "1a", 0.7498, 0, 0.814], ["Ge", "1a", 0.9892, 0, 0.3768], ["Ge", "1b", 0.2397, 0.5, 0.8778], ["Ge", "1b", 0.24, 0.5, 0.6261], ["Ge", "1b", 0.2502, 0.5, 0.3763], ["Ge", "1b", 0.489, 0.5, 0.0646], ["Ge", "1b", 0.4895, 0.5, 0.813], ["Si", "1a", 0.7399, 0, 0.4392], ["Si", "1a", 0.7406, 0, 0.9384], ["Si", "1a", 0.7417, 0, 0.1875], ["Si", "1a", 0.7403, 0, 0.6878], ["Si", "1a", 0.9883, 0, 0.6268], ["Si", "1a", 0.9896, 0, 0.8776], ["Si", "1a", 0.9987, 0, 0.1275], ["Si", "1b", 0.2414, 0.5, 0.1279], ["Si", "1b", 0.2506, 0.5, 0.0006], ["Si", "1b", 0.2496, 0.5, 0.7493], ["Si", "1b", 0.2508, 0.5, 0.25], ["Si", "1b", 0.25, 0.5, 0.5007], ["Si", "1b", 0.4897, 0.5, 0.3122], ["Si", "1b", 0.4886, 0.5, 0.563], ["Si", "1b", 0.4982, 0.5, 0.1883], ["Si", "1b", 0.4989, 0.5, 0.4394], ["Si", "1b", 0.4983, 0.5, 0.6882], ["Si", "1b", 0.4992, 0.5, 0.9395]], "relaxed_in": "r²SCAN", "starting_structure": "a calculated one from the Open Quantum Materials Database"}, "values": {"sites": {"Ge1": {"Vzz_1e21_V_per_m2": 2.31, "asymmetry": 0.11, "Vzz_axis": "towards a neighbouring Ge", "isotope": "73Ge", "quadrupole_coupling_size_MHz": 10.9, "highest_NQR_line_MHz": 1.82}, "Ge2": {"Vzz_1e21_V_per_m2": 2.13, "asymmetry": 0.04, "Vzz_axis": "towards a neighbouring Ge", "isotope": "73Ge", "quadrupole_coupling_size_MHz": 10.1, "highest_NQR_line_MHz": 1.68}, "Ge3": {"Vzz_1e21_V_per_m2": 2.36, "asymmetry": 0.12, "Vzz_axis": "towards a neighbouring Ge", "isotope": "73Ge", "quadrupole_coupling_size_MHz": 11.2, "highest_NQR_line_MHz": 1.86}, "Ge4": {"Vzz_1e21_V_per_m2": 2.31, "asymmetry": 0.15, "Vzz_axis": "towards a neighbouring Ge", "isotope": "73Ge", "quadrupole_coupling_size_MHz": 10.9, "highest_NQR_line_MHz": 1.82}, "Ge5": {"Vzz_1e21_V_per_m2": -2.29, "asymmetry": 0.94, "Vzz_axis": "along b", "isotope": "73Ge", "quadrupole_coupling_size_MHz": 10.9, "highest_NQR_line_MHz": 1.67}, "Ge6": {"Vzz_1e21_V_per_m2": 2.5, "asymmetry": 0.08, "Vzz_axis": "towards a neighbouring Ge", "isotope": "73Ge", "quadrupole_coupling_size_MHz": 11.8, "highest_NQR_line_MHz": 1.97}, "Ge7": {"Vzz_1e21_V_per_m2": -1.91, "asymmetry": 0.46, "Vzz_axis": "towards a neighbouring Si", "isotope": "73Ge", "quadrupole_coupling_size_MHz": 9.03, "highest_NQR_line_MHz": 1.48}, "Ge8": {"Vzz_1e21_V_per_m2": -1.99, "asymmetry": 0.71, "Vzz_axis": "towards a neighbouring Si", "isotope": "73Ge", "quadrupole_coupling_size_MHz": 9.44, "highest_NQR_line_MHz": 1.51}, "Ge9": {"Vzz_1e21_V_per_m2": -2.0, "asymmetry": 0.33, "Vzz_axis": "towards a neighbouring Si", "isotope": "73Ge", "quadrupole_coupling_size_MHz": 9.46, "highest_NQR_line_MHz": 1.56}, "Ge10": {"Vzz_1e21_V_per_m2": 2.44, "asymmetry": 0.22, "Vzz_axis": "towards a neighbouring Ge", "isotope": "73Ge", "quadrupole_coupling_size_MHz": 11.6, "highest_NQR_line_MHz": 1.92}, "Ge11": {"Vzz_1e21_V_per_m2": 0.48, "asymmetry": 0.4, "Vzz_axis": "at 80° to its shortest bond (to Si)", "isotope": "73Ge", "quadrupole_coupling_size_MHz": 2.29, "highest_NQR_line_MHz": 0.376}, "Ge12": {"Vzz_1e21_V_per_m2": -1.26, "asymmetry": 0.82, "Vzz_axis": "at 26° to its shortest bond (to Si)", "isotope": "73Ge", "quadrupole_coupling_size_MHz": 5.96, "highest_NQR_line_MHz": 0.938}, "Ge13": {"Vzz_1e21_V_per_m2": -1.52, "asymmetry": 0.74, "Vzz_axis": "at 27° to its shortest bond (to Si)", "isotope": "73Ge", "quadrupole_coupling_size_MHz": 7.22, "highest_NQR_line_MHz": 1.15}, "Ge14": {"Vzz_1e21_V_per_m2": -1.91, "asymmetry": 0.83, "Vzz_axis": "towards a neighbouring Si", "isotope": "73Ge", "quadrupole_coupling_size_MHz": 9.07, "highest_NQR_line_MHz": 1.42}, "Si1": {"Vzz_1e21_V_per_m2": -0.61, "asymmetry": 1.0}, "Si2": {"Vzz_1e21_V_per_m2": 0.82, "asymmetry": 0.48}, "Si3": {"Vzz_1e21_V_per_m2": 0.73, "asymmetry": 0.71}, "Si4": {"Vzz_1e21_V_per_m2": 0.77, "asymmetry": 0.55}, "Si5": {"Vzz_1e21_V_per_m2": -0.93, "asymmetry": 0.07}, "Si6": {"Vzz_1e21_V_per_m2": -0.84, "asymmetry": 0.03}, "Si7": {"Vzz_1e21_V_per_m2": 0.66, "asymmetry": 0.57}, "Si8": {"Vzz_1e21_V_per_m2": 0.76, "asymmetry": 0.2}, "Si9": {"Vzz_1e21_V_per_m2": -0.83, "asymmetry": 0.13}, "Si10": {"Vzz_1e21_V_per_m2": -0.8, "asymmetry": 0.1}, "Si11": {"Vzz_1e21_V_per_m2": -0.82, "asymmetry": 0.86}, "Si12": {"Vzz_1e21_V_per_m2": -0.82, "asymmetry": 0.93}, "Si13": {"Vzz_1e21_V_per_m2": -0.82, "asymmetry": 0.4}, "Si14": {"Vzz_1e21_V_per_m2": -0.9, "asymmetry": 0.29}, "Si15": {"Vzz_1e21_V_per_m2": 0.152, "asymmetry": 0.58}, "Si16": {"Vzz_1e21_V_per_m2": 0.85, "asymmetry": 0.12}, "Si17": {"Vzz_1e21_V_per_m2": 0.88, "asymmetry": 0.38}, "Si18": {"Vzz_1e21_V_per_m2": 0.85, "asymmetry": 0.39}}}, "ground_state": {"method": "r²SCAN", "program": "dft", "energy_above_hull_meV_per_atom": 8, "magnetic_order": "none"}, "notes_on_the_results": {"notes": ["By Löwdin's projections, Ge10's p orbital along the axis of Vzz holds 0.92 electrons, and the two across it 0.93 each on average; Ge3's p orbital along the axis of Vzz holds 0.92 electrons, and the two across it 0.94 each on average; Ge6's p orbital along the axis of Vzz holds 0.91 electrons, and the two across it 0.94 each on average. These counts move charge from anions to cations, so they compare only between sites with like neighbours, and to about 0.03 electron. In our tests an imbalance of under 0.2 electron followed the gradient poorly.", "Where the asymmetry is near 1, Vzz's sign and axis say little.", "The remaining notes are on the crystal's structure and ground state.", "At its size, the gap in r²SCAN is typically 20 to 40% too narrow, by our tests, and can be under half the real one."]}, "run_times": {"this_property": ["r²SCAN single point with electric field gradients (32 atoms, 60 k-points): 27 s on 16 vCPUs (AMD EPYC).", "r²SCAN single point (32 atoms, 60 k-points): 36 s on 16 vCPUs (AMD EPYC).", "Together these used 17 vCPU-minutes."]}}